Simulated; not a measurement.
{"formula": "K2ZnSb(SH)S3", "space_group": "P-1", "property": "electronic permittivity and Born charges", "method": {"name": "HSE06 perturbation theory, with the ions held, on the structure from r²SCAN", "program": "dft", "known_error": "In our tests of HSE06 on 19 crystals without moments, the electronic permittivity was typically 2% from the measured one, and at worst 35% too low."}, "notes": ["The indices and the reflectance, at normal incidence, hold well below the gap and above the vibrations, and the polarisability is by Clausius and Mossotti's relation. A single permittivity is a mean over directions, and the single index and the reflectance follow from the mean electronic permittivity. The principal indices are listed lowest first, and the birefringence is their spread.", "Tensors have x along a and y in the plane of a and b, and a Born tensor is that of the atom at its site's listed position, with a row for each direction of the field. An element's sites are numbered in the structure's order.", "The structure's stability wasn't tested in HSE06.", "The values leave out spin–orbit coupling.", "The remaining notes are on the crystal's structure and ground state.", "The gap in r²SCAN is typically 20 to 30% too narrow, by our tests."], "caution": "Some of these results are doubtful; see the notes after them.", "structure": {"cell": {"a": 7.101, "b": 7.383, "c": 8.703, "alpha": 78.2, "beta": 89.04, "gamma": 86.51}, "sites": [["K", "2i", 0.205, 0.154, 0.0563], ["K", "2i", 0.268, 0.8866, 0.5828], ["Zn", "2i", 0.2617, 0.6241, 0.2147], ["Sb", "2i", 0.2523, 0.395, 0.6188], ["H", "2i", 0.4009, 0.6319, 0.9069], ["S", "2i", 0.0062, 0.8049, 0.2948], ["S", "2i", 0.2192, 0.6129, 0.9501], ["S", "2i", 0.3041, 0.3216, 0.3589], ["S", "2i", 0.4956, 0.1804, 0.7573]], "relaxed_in": "r²SCAN", "starting_structure": "a calculated one from the Open Quantum Materials Database"}, "values": {"electronic_permittivity": 4.01, "refractive_index": 2.0, "principal_refractive_indices": [1.859, 2.059, 2.086], "birefringence": 0.227, "reflectance_below_the_gap": 0.112, "electronic_polarisability_Å3_per_formula_unit": 26.7, "electronic_permittivity_tensor": [[4.35, 0.01, -0.01], [0.01, 3.46, 0.08], [-0.01, 0.08, 4.23]], "born_charges_e": [{"site": "K1", "mean": 1.33, "tensor": [[1.16, -0.03, -0.06], [-0.02, 1.33, -0.17], [0.08, -0.06, 1.51]]}, {"site": "K2", "mean": 1.21, "tensor": [[1.09, 0.01, 0.05], [-0.04, 1.56, 0.14], [-0.05, 0, 0.98]]}, {"site": "Zn", "mean": 1.95, "tensor": [[2.26, -0.07, -0.15], [0.02, 1.35, 0.13], [0.11, -0.06, 2.22]]}, {"site": "Sb", "mean": 2.19, "tensor": [[2.91, 0.06, 0.09], [0, 0.94, 0.03], [-0.09, 0.19, 2.73]]}, {"site": "H", "mean": 0.09, "tensor": [[0.02, -0.03, 0.01], [-0.06, 0.11, 0.01], [-0.04, 0.02, 0.15]]}, {"site": "S1", "mean": -1.82, "tensor": [[-2.74, -0.48, 0.6], [-0.03, -1.38, 0.09], [0.44, 0.24, -1.33]]}, {"site": "S2", "mean": -1.33, "tensor": [[-0.85, 0.06, -0.02], [0.08, -1.03, -0.28], [-0.08, -0.28, -2.1]]}, {"site": "S3", "mean": -1.82, "tensor": [[-1.28, 0.11, 0.17], [0.03, -1.51, -0.07], [0.19, -0.41, -2.68]]}, {"site": "S4", "mean": -1.81, "tensor": [[-2.58, 0.37, -0.69], [0.03, -1.38, 0.13], [-0.56, 0.35, -1.47]]}]}, "ground_state": {"method": "r²SCAN", "program": "dft", "energy_above_hull_meV_per_atom": 0, "magnetic_order": "none"}, "notes_on_the_results": {"notes": ["Those differ slightly, which adds to the error of any difference between the runs, and can by itself fail a check.", "The field's k-mesh was a little too coarse. So HSE06's response is corrected by two thirds of the change that r²SCAN shows from that mesh to a converged one, since HSE06's electronic permittivity changed by about that share in our tests. Uncorrected, the mean electronic permittivity is 3.93."]}, "run_times": {"this_property": ["HSE06 single point (18 atoms, 8 k-points): 9 s on 16 vCPUs (AMD EPYC).", "HSE06 DFPT permittivity and Born charges with their ground state (18 atoms, 8 k-points): 24 min on 16 vCPUs (Intel Xeon).", "r²SCAN DFPT permittivity and Born charges with their ground state (18 atoms, 8 k-points): 1.7 min on 16 vCPUs (Intel Xeon).", "r²SCAN DFPT permittivity and Born charges with their ground state (18 atoms, 24 k-points, further k-points of its own for the field's response): 63 s on 16 vCPUs (Intel Xeon).", "Together these used 7.3 vCPU-hours."]}}